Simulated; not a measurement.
{"material": "amorphous Ge₂₅Te₇₅", "nominal_atomic_percent": {"Ge": 25.0, "Te": 75.0}, "how_its_cells_were_made": "A learned potential (a NEP) cooled 6 melts of about 100 atoms (starting temperature 1200 K) at 0.7 K/ps, under 0.3 GPa, and another, PET-MAD, annealed them. VASP, in r²SCAN+rVV10 without spin, then relaxed each glass's atoms and volume at 0 K. The melts were cooled under a load, which was chosen to bring six trial glasses near their measured densities. So fast a quench leaves more disorder than a real glass has, and the composition may really crystallise or unmix.", "cell": "Number 4 of 6. One cell's values scatter about the glass's.", "atoms_in_the_cell": {"Ge": 25, "Te": 75}, "structure": {"method": "A learned potential's quench, last relaxed in r²SCAN+rVV10 by our DFT code.", "cubic_cell_side_angstrom": 15.218, "positions_angstrom": {"Ge": [[10.45, 2.79, 11.79], [10.87, 14.44, 9.31], [13.7, 4.69, 1.44], [14.22, 12.28, 9.36], [3.97, 6.38, 12.83], [5.31, 4.62, 0.19], [11.8, 1.89, 4.32], [7.79, 5.19, 8.1], [3.67, 0.85, 12.85], [7.6, 0.04, 11.46], [1.62, 2.65, 2.97], [13.89, 4.79, 11.87], [4.89, 14.99, 3.89], [0.77, 12.36, 5.6], [13.58, 9.91, 6.15], [3.37, 10.73, 13.19], [8.63, 1.94, 1.06], [6.68, 2.19, 10.59], [13.15, 7.48, 14.44], [10.97, 7.17, 7.07], [9.44, 14.56, 3.55], [10.1, 5.03, 2.32], [4.53, 11.28, 4.8], [6.96, 8.59, 6.64], [4.92, 8.47, 1.17]], "Te": [[5.22, 10.77, 14.99], [4.67, 14.95, 8.34], [15.08, 8.01, 7.34], [13.9, 12.99, 1.43], [13.07, 6.62, 8.65], [6.11, 9.22, 4.18], [4.82, 2.04, 5.34], [2.46, 14.73, 0.24], [6.1, 6.97, 14.3], [9.24, 13.11, 0.15], [8.88, 7.29, 2.63], [0.1, 10.65, 0.49], [2.35, 8.44, 12.31], [2.07, 2.09, 5.53], [11.72, 8.48, 4.99], [1.02, 6.51, 4.81], [9.77, 4.97, 6.42], [7.46, 4.14, 12.19], [4.45, 9.01, 9.87], [3.3, 12.06, 2.58], [2.92, 12.96, 9.29], [5.7, 14.2, 12.91], [9.78, 10.72, 12.54], [13.6, 2.48, 9.57], [12.08, 4.54, 4.08], [2.49, 10.49, 6.41], [14.62, 2.07, 1.73], [12.98, 2.42, 12.84], [0.28, 13.92, 7.7], [4.56, 5.59, 10.39], [13.91, 9.76, 13.36], [5.76, 6.31, 6.85], [7.22, 15.1, 2.26], [11.32, 4.08, 0.14], [11.33, 13.53, 6.85], [13.94, 3.6, 7.02], [9.78, 0.78, 5.75], [11.08, 6.64, 13.08], [2.07, 5.21, 2.4], [7.37, 2.63, 8.15], [1.97, 8.95, 3.58], [8.03, 3.62, 3.1], [12.97, 7.8, 1.78], [9.72, 0.45, 12.9], [8.32, 6.23, 10.4], [0.77, 10.64, 10.08], [8.36, 13.74, 9.48], [0.32, 0.77, 14.04], [11.51, 11.69, 14.55], [10.85, 1.87, 9.12], [5.89, 13.27, 5.78], [2.26, 8.16, 0.84], [3.6, 1.76, 1.5], [2.13, 14.1, 4.17], [13.99, 1.23, 5.55], [6.44, 2.37, 14.67], [1.3, 12.4, 13.53], [11.54, 0.33, 2.24], [4.83, 11.56, 11.09], [9.17, 8.78, 8.1], [4.93, 5.03, 2.75], [8.06, 11.3, 1.96], [12.2, 11.02, 8.21], [11.38, 8.84, 11.32], [5.97, 10.54, 8.02], [9.56, 12.04, 4.21], [3.07, 4.26, 14.14], [0.99, 3.46, 11.2], [1.49, 14.8, 11.69], [4.11, 1.86, 10.25], [1.88, 5.67, 9.77], [10.59, 9.24, 1.44], [12.75, 13.69, 11.01], [15.01, 5.67, 14.23], [13.93, 11.72, 4.03]]}}, "density": {"method": "The volume that VASP's r²SCAN+rVV10 gave after the learned potential's quench.", "known_error": "It was about 4% under the measured density in 32 chalcogenide glasses and films.", "g_per_cm3": 5.36}, "thermal_conductivity": {"method": "Calculated by the harmonic theory of Allen and Feldman, in r²SCAN+rVV10 without spin, by our plane-wave PAW DFT code. That relaxed the cell's atoms again at its volume, to 0.003 eV/Å, and found its force constants by perturbation theory, at 300 eV and Γ. They were interpolated to 4×4×4 wavevectors, with the long-ranged forces of the Born charges. A mode's diffusivity sums its couplings to the others by the heat flux, and we gave that sum's delta function a Gaussian's standard deviation of 0.27 meV, which is four spacings of the lower half of the modes. The modes have Bose–Einstein statistics, and the structure is frozen at every temperature. Anharmonicity, the long free paths of sound waves, any electrons' heat and a film's interfaces are left out.", "known_error": "It usually reads low, and it failed its check on changes. For about 35 chalcogenide glasses and films at room temperature, it gave a median of about 0.75 of the measured value, and 0.6 to 1.15 for eight in ten. Most bulk selenides read about 0.7, as did Ge₂Sb₂Te₅, the best-measured film, while one laboratory's films and two Te-rich glasses mostly read high. It followed the changes among bulk Ge–Ga–Se glasses, but among like tellurides it did worse than assuming none. Other temperatures are unchecked, and many such glasses soften or crystallise below 600 K.", "at_300_k_w_per_m_k": 0.129, "along_x_y_and_z_at_300_k_w_per_m_k": [0.132, 0.131, 0.125], "by_temperature_w_per_m_k": {"100 K": 0.122, "150 K": 0.127, "200 K": 0.128, "250 K": 0.129, "300 K": 0.129, "400 K": 0.13, "500 K": 0.13, "600 K": 0.13}}, "dielectric_response": {"method": "Perturbation theory in r²SCAN+rVV10 by our DFT code, on one shifted k-point, with the ions' part from the harmonic modes at Γ. One soft mode can dominate that part in a cell.", "known_error": "These weren't checked against measurements, and defect levels in a quenched cell's gap can inflate them. In 99 chalcogenide cells the electronic constant was a median 6% above that of a method in VASP, and the static one 9%. In this cell, the program warned that the k-points may be too few for this response.", "electronic_dielectric_constant": 17.4, "static_dielectric_constant": 34.1, "mean_born_charges_e": {"Ge": 2.17, "Te": -0.72}}, "run_times": ["r²SCAN+rVV10 relaxation, perturbation theory with a field and Allen–Feldman sums in our DFT code (100 atoms): 3,209 s on 16 vCPUs (AMD EPYC)."]}